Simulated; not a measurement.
{"formula": "NiTh(PO4)2", "space_group": "P-3m1", "property": "relaxed structure and formation energy", "method": {"name": "r²SCAN+U (U = 2.4 eV on Ni)", "program": "our DFT code", "known_error": "On oxides and halides with a U in our tests, it missed measured formation enthalpies by 0.03 eV per atom and volumes by 1% on average. Its competing phases and elements may have used any of our builds. Put on one zero, their energies agreed within 0.13 meV per atom in nine of ten, but about one magnetic run in fifty ended in another state."}, "notes": ["A learned potential took the relaxation's first steps, and DFT finished it. No distortion of lower symmetry was looked for, except any that an order of spins or orbitals brings, so the crystal may be unstable against one.", "The values with spin–orbit coupling rest on a further run, with no atom moved and the spins started along c. All the others leave it out. In our tests on ThN and ThTe, the coupling raised the formation energy by 0.01 eV per atom in our DFT code, but by 0.06 and 0.03 in VASP.", "The hull is built from a list of measured and predicted phases of these elements, in the same method. Most of those were relaxed by a learned potential and then loosely by DFT, which in a few left the potential's cell as it was.", "The energies of the metals with a U, and of O₂, F₂ and Cl₂, each have a shift that is fitted to measured formation enthalpies.", "A label such as O1 counts that element's sites, in the structure's order.", "Our list of phases has no other structure of this formula, so none was compared.", "Thorium has no stable isotope, so this crystal is radioactive.", "Its gap is called direct or indirect in the zone of the magnetic cell, which is twice as large as the crystal's primitive cell and folds its bands.", "In our tests on oxides of divalent Mn or Ni, the gap in r²SCAN with a U was mostly too narrow, by up to 1.8 eV.", "r²SCAN+U can choose the wrong magnetic order, or give one to a crystal that really has none."], "structure": {"cell": {"a": 5.102, "c": 6.673}, "sites": [["Ni", "1a", 0, 0, 0], ["Th", "1b", 0, 0, 0.5], ["P", "2d", "1/3", "2/3", 0.2765], ["O", "2d", "1/3", "2/3", 0.5076], ["O", "6i", 0.168, 0.832, 0.209]], "relaxed_in": "r²SCAN+U (U = 2.4 eV on Ni)", "before_relaxation": {"source": "a calculated one from the Alexandria database", "space_group": "P-3m1", "cell": {"a": 5.135, "c": 6.733}, "sites": [["Ni", "1a", 0, 0, 0], ["Th", "1b", 0, 0, 0.5], ["P", "2d", "1/3", "2/3", 0.278], ["O", "2d", "1/3", "2/3", 0.5085], ["O", "6i", 0.1677, 0.8323, 0.2103]]}}, "values": {"formation_energy_eV_per_atom": -2.778, "energy_above_hull_meV_per_atom": 38, "band_gap_eV": 4.66, "gap_is_direct": false, "least_direct_gap_eV": 4.72, "density_g_per_cm3": 5.31, "volume_Å3_per_atom": 12.53, "magnetic_order": "antiferromagnetic", "kind_of_order_is_decided_in_this_method": true, "net_moment_μB_per_formula_unit": 0.0, "formation_energy_with_spin_orbit_eV_per_atom": -2.777, "band_gap_with_spin_orbit_eV": 4.66, "dimensions_of_bonding": 3, "is_polar": false, "nearest_neighbours_Å": {"P–O": 1.53, "Ni–O": 2.04, "Th–O": 2.44}, "neighbours": {"Ni": "6 O at 2.04 Å [NiO₆ octahedron, angles 78 to 102°]", "Th": "12 O (6 at 2.44 and 6 at 2.95 Å)", "P": "4 O (3 at 1.53 and 1 at 1.54 Å)", "O1": "1 P at 1.54 Å and 3 Th at 2.95 Å", "O2": "1 P at 1.53 Å, 1 Ni at 2.04 Å (P–O–Ni 154°) and 1 Th at 2.44 Å"}, "shortest_distances_of_other_pairs_Å": {"Ni–Th": 3.34}, "lowest_mixture_of_other_formulas": [{"formula": "Th4(PO4)4(P2O7)", "space_group": "Pmc2_1", "share_of_atoms": 0.611, "formation_energy_eV_per_atom": -3.234, "structure_is_from": "the Materials Project"}, {"formula": "Ni3(PO4)2", "space_group": "P2_1/c", "share_of_atoms": 0.361, "formation_energy_eV_per_atom": -1.996, "structure_is_from": "the Materials Project"}, {"formula": "ThO2", "space_group": "Fm-3m", "share_of_atoms": 0.028, "formation_energy_eV_per_atom": -4.293, "structure_is_from": "the Materials Project"}], "energy_above_that_mixture_meV_per_atom": 38}, "notes_on_the_results": {"notes": ["The lowest orders that were compared lie within 1 meV per magnetic atom of each other, so in this method the crystal would order only below about 10 K, if at all, unless other pairs of spins couple more strongly.", "Through its 6 O, Ni shares faces with 2 Th, and corners with 6 P. Through its 12 O, Th shares faces with 2 Ni, and edges with 6 Th and 6 P. Through its 4 O, P shares edges with 3 Th, and corners with 3 Ni.", "The formation energy is relative to Ni's fitted energy, fcc Th, black P (measured enthalpies usually start from red P or else from white P, which lies higher) and O₂'s fitted energy.", "Occupations of the d shells' natural orbitals, out of 1 for each spin, with U = 2.4 eV on Ni: Ni, majority 1.00 × 2, 0.99 × 3 and minority 1.00 × 2, 0.99, 0.11 × 2."]}, "run_times": {"relaxation_and_ground_state": ["The learned potential PET-OMat, first guess at the structure, which DFT may not use (12 atoms): 9 s on 4 vCPUs (AMD EPYC).", "Our DFT code, r²SCAN+U single point, 5 runs: from 7 s (12 atoms, 72 k-points, spin-polarised) to 21 s (12 atoms, 288 k-points, spin-polarised) on 4 vCPUs (Intel Xeon), summing to 56 s.", "Our DFT code, r²SCAN+U single point, 3 runs (24 atoms, spin-polarised): from 8 s (36 k-points, light settings) to 26 s (144 k-points) on 16 vCPUs (Intel Xeon), summing to 45 s.", "Our DFT code, r²SCAN+U relaxation (12 atoms, 72 k-points, spin-polarised, 6 steps): 21 s on 4 vCPUs (Intel Xeon).", "Our DFT code, r²SCAN+U single point with band energies, 3 runs (24 atoms, spin-polarised): from 13 s (24 k-points, bands at 11 k-points) to 59 s (144 k-points, bands at 90 k-points) on 16 vCPUs (Intel Xeon), summing to 1.7 min.", "Our DFT code, r²SCAN+U+SOC single point with band energies (24 atoms, 24 k-points, bands at 11 k-points): 17 s on 16 vCPUs (AMD EPYC).", "Together these used 50 vCPU-minutes."]}}